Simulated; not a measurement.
{"formula": "Co2Ge3S3", "space_group": "R-3", "property": "point defect", "of": {"defect": "N on S's site", "site": ["S", "18f", 0.0189, 0.8381, 0.8345]}, "method": {"name": "HSE06 supercell at one k-point, with the atoms held where r²SCAN left them after a search in PBEsol, and corrected for its size", "program": "VASP 6.6.1, with our DFT code for the band gap and the permittivities, and pydefect 0.10.1 for the correction", "known_error": "Only two deep acceptors' levels were checked, which were 0.06 and 0.13 eV deeper than measured."}, "notes": ["This method can miss carriers that trap themselves on low-spin Co in its oxides, so it may miss one on Co here, and a shallow level may in truth be deep.", "Only the nearest neighbours are listed, so longer bonds may be left out.", "HSE06 may make the gap of a non-magnetic compound of Co far too wide, as it does pyrite's by over 1 eV, so levels may lie nearer one edge or both than is given."], "caution": "Some of these results are doubtful; see the notes after them.", "structure": {"cell": {"a": 11.304, "c": 13.877}, "sites": [["Co", "6c", 0, 0, 0.2447], ["Co", "18f", 0.0004, 0.4981, 0.7563], ["Ge", "18f", 0.0109, 0.8376, 0.3396], ["Ge", "18f", 0.0602, 0.4557, 0.6057], ["S", "18f", 0.0189, 0.8381, 0.8345], ["S", "18f", 0.0538, 0.4529, 0.1002]], "relaxed_in": "r²SCAN", "starting_structure": "a calculated one from the Materials Project"}, "values": {"host_band_gap_eV": 1.19, "stable_charges": null, "transition_levels": [{"charges": "0/-1", "above_valence_band_eV": null, "below_conduction_band_eV": null}]}, "ground_state": {"method": "r²SCAN", "program": "our DFT code", "energy_above_hull_meV_per_atom": 0, "magnetic_order": "none"}, "notes_on_the_results": {"notes": ["Charges from +1 to −1 were calculated, in a supercell of 64 atoms whose images lie 11.3 Å apart. There, at one mean-value k-point, away from Γ, VASP relaxed nine defect structures with PBEsol, and then, with r²SCAN, the best at each charge that the defect held. A relaxation stops, often at its first step in the second functional, once it is predicted to gain under 4 meV more in the first or 8 meV in the second, and that gain is counted. One that runs out of steps may have up to 50 meV left. The size correction (after Kumagai and Oba) uses a static permittivity of 22. Of two sites it is on the one that is lowest at a charge of −1, by 0.02 eV in PBEsol. Its other charges were started only there, and on another site its levels may differ.", "VASP then ran HSE06 on two of the defect's structures and on the perfect cell, with the atoms held. Those are the states that were stable in r²SCAN or might become so, and the hybrid hasn't tested any other charge. The valence-band top is the perfect cell's highest level, moved by r²SCAN's step from its k-point to the true top, and the gap of 1.2 eV is HSE06's by our DFT code.", "In a hybrid, at least one of this crystal's defects came out stable throughout the gap with its spin spread over many atoms. So the host's own atoms probably take moments in any cell that has spin, which then lies far too low beside those that were run without it. No charge or level here is settled.", "As the Fermi level rises through the gap, the defect's charge seems to go from 0 to −1. (0/−1) came out shallow: no deeper state of its hole was found, and a hydrogen-like model with a calculated band mass of 0.29 free-electron masses binds it by under 0.01 eV. No positive state was found to be stable in the gap.", "Counting from the valence-band top, the study from r²SCAN's energies, in the same gap, has (0/−1) shallow, under 0.01 eV from the valence-band top by a hydrogen-like model.", "At a charge of −1, it has 2 Ge at 1.98 to 2.10 Å and 2 Co at 2.19 to 2.27 Å, where S had 2 Co at 2.24 to 2.27 Å and 2 Ge at 2.37 to 2.56 Å.", "The remaining notes are on the crystal's structure and ground state.", "At its size, the gap in r²SCAN is typically 20 to 40% too narrow, by our tests, and can be under half the real one."]}, "run_times": {"this_property": ["Our DFT code, r²SCAN single point (32 atoms, 3×3×3 k-mesh): 19 s on 4 vCPUs (Intel Xeon 6975P-C).", "Our DFT code, HSE06 single point with band energies (32 atoms, 32 k-points, bands at 1 k-point): 2.2 min on 32 vCPUs (AMD EPYC).", "Our DFT code, HSE06 single point (32 atoms, 32 k-points): 4.6 min on 16 vCPUs (AMD EPYC).", "Our DFT code, r²SCAN single point with band energies (32 atoms, 54 k-points, bands at 4 k-points): 10 s on 16 vCPUs (AMD EPYC).", "Our DFT code, r²SCAN DFPT Γ-point phonons, permittivity and Born charges with their ground state (32 atoms, 54 k-points, further k-points of its own for the field's response): 10 s on one H100 GPU.", "pydefect, finite-size charge corrections, 10 runs: 2 to 3 s each on 4 vCPUs, summing to 21 s.", "Its runs, timed or not, include those on the perfect crystal, and the semilocal search for the defect's structures."]}}